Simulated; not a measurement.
{"formula": "Pd5Bi", "space_group": "C2/m", "property": "plasma frequency and Fermi velocity", "method": {"name": "r²SCAN", "program": "The DFT code and BoltzTraP2 26.3.1", "known_error": "In our tests on 28 metals, its plasma frequencies missed the measured ones by 13% in the median and were mostly too high, most of all in the magnets Fe and FeSn, at 1.7 and 2.6 times the measured."}, "notes": ["BoltzTraP2 interpolated the bands from 1567 irreducible k-points. The sums over the Fermi surface are at 300 K, without spin–orbit coupling. The plasma frequency is Drude's, unscreened. All electrons are taken to have one mean free path λ, which isn't calculated. Correlations that make electrons heavier are left out."], "values": {"plasma_frequency_eV": 3.86, "rms_fermi_velocity_1e5_m_per_s": 4.66, "resistivity_times_mean_free_path_1e-16_ohm_m2": 16.3, "lowest_plasma_frequency_eV": 3.44, "highest_plasma_frequency_eV": 4.05, "resistivity_times_mean_free_path_along_best_axis_1e-16_ohm_m2": 14.7, "resistivity_times_mean_free_path_along_worst_axis_1e-16_ohm_m2": 19.7}, "structure": {"cell": {"a": 4.916, "b": 8.695, "c": 4.865, "beta": 108.95}, "sites": [["Pd", "2a", 0, 0, 0], ["Pd", "4g", 0, 0.3288, 0], ["Pd", "4h", 0, 0.1655, 0.5], ["Bi", "2d", 0, 0.5, 0.5]], "relaxed_in": "r²SCAN", "starting_structure": "a calculated one from the Alexandria database"}, "ground_state": {"method": "r²SCAN", "program": "dft", "energy_above_hull_meV_per_atom": 0, "magnetic_order": "none"}, "notes_on_the_results": {"notes": ["The plasma frequency is 3.44 eV at 9° from [101] and 4.05 across that direction, with a root mean square of 3.86. On their own k-mesh, these sums have 0.43 states per eV and atom at the Fermi level.", "The resistivity times λ is 14.7 × 10⁻¹⁶ Ω m² at 4° from [10−1], 15.2 along b and 19.7 at 5° from [101], with a harmonic mean of 16.3."]}, "run_times": {"this_property": ["r²SCAN single point with band energies, 6 runs (6 atoms, 8×8×8 k-mesh): from 11 s (bands at 222 k-points) to 14 s (bands at 320 k-points) on 16 vCPUs (AMD EPYC), summing to 76 s.", "BoltzTraP2, band interpolation and Boltzmann transport, 3 runs (6 atoms): from 10 s (5 bands, 222 irreducible k-points) to 18 s (6 bands, 1,567 irreducible k-points) on 4 vCPUs (AMD EPYC), summing to 40 s.", "Together these used 23 vCPU-minutes."]}}